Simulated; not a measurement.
{"formula": "RbCeSn2Br8", "space_group": "P-1", "property": "relaxed structure and formation energy", "method": {"name": "r²SCAN+U (U = 1 eV on Ce)", "program": "dft", "known_error": "On oxides and halides of Ce and uranium in our tests, it missed measured formation enthalpies by 0.04 eV per atom on average."}, "notes": ["The values with spin–orbit coupling rest on a further run, with no atom moved and the spins started along c. All the others leave it out.", "The hull is built from a list of measured and predicted phases of these elements, in the same method. Most of those were relaxed by a learned potential and then loosely by DFT, which in a few left the potential's cell as it was.", "The energies of the metals with a U, and of O₂, F₂ and Cl₂, each have a shift that is fitted to measured formation enthalpies.", "A label such as Br1 counts that element's sites, in the structure's order.", "The formation energy is relative to bcc Rb, Ce's fitted energy, grey Sn and solid Br₂.", "Our list of phases has no other structure of this formula, so none was compared.", "The electrons with a U may settle in several states, and this is the lowest that a search found in this cell. The moment on Ce is the spin alone, without the orbital moment, which opposes the spin and is usually larger.", "The formation energy isn't corrected for spin–orbit coupling.", "In our tests on UO₂, CeO₂ and CeF₃, the gap in r²SCAN+U was about 1 to 3 eV too narrow (against the measured gaps in Chen and Kaltsoyannis, J. Phys. Chem. C 126, 11426, 2022; Lukens et al., Chemical Science, 2023; and Itoh et al., Journal of Luminescence, 2009).", "r²SCAN+U can choose the wrong magnetic order, or give one to a crystal that really has none."], "caution": "Some of these results are doubtful; see the notes after them.", "values": {"formation_energy_eV_per_atom": -1.465, "energy_above_hull_meV_per_atom": 54, "band_gap_eV": 2.08, "gap_is_direct": true, "least_direct_gap_eV": 2.08, "density_g_per_cm3": 3.91, "volume_Å3_per_atom": 39.01, "magnetic_order": "ferromagnetic", "kind_of_order_is_decided_in_this_method": false, "net_moment_μB_per_formula_unit": 1.0, "band_gap_with_spin_orbit_eV": 2.01, "dimensions_of_bonding": 3, "is_polar": false, "nearest_neighbours_Å": {"Sn–Br": 2.67, "Ce–Br": 2.9, "Rb–Br": 3.36}, "neighbours": {"Rb": "6 Br (2 at 3.36, 2 at 3.39 and 2 at 3.42 Å) [RbBr₆ octahedron, angles 73 to 107°]", "Ce": "6 Br (2 at 2.90, 2 at 2.94 and 2 at 2.97 Å) [CeBr₆ octahedron, angles 87 to 93°]", "Sn": "5 Br at 2.67 to 3.36 Å [1 more Br at 3.63 Å]", "Br1 and Br3": "1 Ce at 2.90 to 2.94 Å, 1 Sn at 2.95 to 3.06 Å and 1 Rb at 3.36 to 3.39 Å", "Br2": "1 Sn at 2.82 Å and 1 Ce at 2.97 Å", "Br4": "2 Sn at 2.67 and 3.36 Å and 1 Rb at 3.42 Å"}, "lowest_mixture_of_other_formulas": [{"formula": "RbSn2Br5", "space_group": "I4/mcm", "share_of_atoms": 0.667, "formation_energy_eV_per_atom": -1.155, "structure_is_from": "the Materials Project"}, {"formula": "CeBr3", "space_group": "P6_3/m", "share_of_atoms": 0.333, "formation_energy_eV_per_atom": -2.246, "structure_is_from": "the Materials Project"}], "energy_above_that_mixture_meV_per_atom": 54}, "structure": {"cell": {"a": 6.696, "b": 7.282, "c": 9.646, "alpha": 85.1, "beta": 87.58, "gamma": 88.65}, "sites": [["Rb", "1a", 0, 0, 0], ["Ce", "1b", 0, 0, 0.5], ["Sn", "2i", 0.4995, 0.4883, 0.2479], ["Br", "2i", 0.2381, 0.8319, 0.2854], ["Br", "2i", 0.2471, 0.3359, 0.4672], ["Br", "2i", 0.2685, 0.8616, 0.7199], ["Br", "2i", 0.2588, 0.3836, 0.0566]], "relaxed_in": "r²SCAN+U (U = 1 eV on Ce)", "before_relaxation": {"source": "a calculated one from the Alexandria database", "space_group": "P-1", "cell": {"a": 6.902, "b": 7.375, "c": 9.543, "alpha": 86.13, "beta": 87.67, "gamma": 88.04}, "sites": [["Rb", "1a", 0, 0, 0], ["Ce", "1b", 0, 0, 0.5], ["Sn", "2i", 0.4902, 0.4855, 0.2472], ["Br", "2i", 0.2385, 0.8299, 0.284], ["Br", "2i", 0.2428, 0.327, 0.4712], ["Br", "2i", 0.2597, 0.8539, 0.7186], ["Br", "2i", 0.2696, 0.3767, 0.0391]]}}, "notes_on_the_results": {"notes": ["DFT reaches this structure both by itself and after a learned potential has taken the relaxation's first steps. No distortion of lower symmetry was looked for, except any that an order of spins or orbitals brings, so the crystal may be unstable against one.", "Through its 6 Br, Ce shares corners with 6 Sn. Through its 5 Br, Sn shares an edge with 1 Sn, and corners with 3 Ce. That count leaves out Rb.", "The magnetic order is undecided, since the lowest states are too close to rank with confidence.", "Occupations of the f shells' natural orbitals, out of 1 for each spin, with U = 1 eV on Ce: Ce, majority 1.00, 0.04, 0.03 × 2, 0.01 × 3 and minority 0.02 × 3, 0.01 × 3, 0.00.", "The band gap is direct, at the zone-boundary point k = (0.5, 0.5, 0.5). Both edges of the gap belong to the majority spin. The valence bands are as high at the zone-boundary point k = (0, 0.5, 0.5), to within 0.01 eV. Here k is in the reciprocal axes of the conventional cell."]}, "run_times": {"relaxation_and_ground_state": ["The learned potential PET-MAD, first guess at the structure, which DFT may not use (12 atoms): 26 s on 4 vCPUs (Intel Xeon).", "r²SCAN+U single point, 13 runs (12 atoms): from 56 s (24 k-points, spin-polarised) to 6.5 min (16 k-points, spin-polarised, light settings) on 4 vCPUs (Intel Xeon), summing to 36 min.", "r²SCAN+U single point, 7 runs (24 atoms, spin-polarised, light settings): from 28 s to 1.9 min (both of those: 9 k-points) on 16 vCPUs (Intel Xeon), summing to 8.8 min.", "r²SCAN+U search for the lowest filling of the orbitals, 3 runs (12 atoms, 8 k-points, spin-polarised, light settings): 3.9 to 6.7 min each on 4 vCPUs (Intel Xeon), summing to 16 min.", "r²SCAN+U relaxation, 5 runs (spin-polarised): from 2.6 min (12 atoms, 96 k-points, 2 steps) to 3.5 min (12 atoms, 90 k-points, 2 steps) on 16 vCPUs (Intel Xeon), summing to 15 min.", "r²SCAN+U single point with band energies, 3 runs (12 atoms, spin-polarised): from 78 s (96 k-points, bands at 45 k-points) to 1.8 min (18 k-points, bands at 17 k-points) on 16 vCPUs (Intel Xeon), summing to 4.4 min.", "r²SCAN+U+SOC single point with band energies (12 atoms, 18 k-points, bands at 17 k-points): 5.7 min on 16 vCPUs (AMD EPYC).", "Together these used 13 vCPU-hours."]}}